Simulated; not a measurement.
{"formula": "ZrSi2O6", "space_group": "C2/c", "property": "point defect", "of": {"defect": "Al on Zr's site"}, "method": {"name": "r²SCAN supercell at one k-point, searched from several starting structures in PBEsol, corrected for its size, and set against HSE06's band edges", "program": "VASP 6.6.1, with our DFT code for the band edges and the permittivity, and pydefect 0.10.1 for the correction", "known_error": "Twenty-four acceptors' levels were 0.26 eV from measured ones on average, and mostly too deep; formation energies were 0.5 eV off for Schottky and Frenkel pairs, nearly all in halides, and a like calculation of neutral oxygen vacancies was 0.8 eV off."}, "notes": ["Charges from +3 to −1 were calculated, in a supercell of 72 atoms whose images lie 9.9 Å apart. There, at one mean-value k-point, away from Γ, VASP relaxed 16 defect structures with PBEsol, and then, with r²SCAN, the best at each charge that the defect held. A relaxation stops, often at its first step in the second functional, once it is predicted to gain under 4 meV more in the first or 8 meV in the second, and that gain is counted. One that runs out of steps may have up to 50 meV left. The size correction (after Kumagai and Oba) uses a static permittivity of 6.6 to 8.1 by axis.", "The remaining notes are on the crystal's structure and ground state.", "The gap in r²SCAN is typically 20 to 30% too narrow, by our tests."], "caution": "Some of these results are doubtful; see the notes after them.", "structure": {"cell": {"a": 9.901, "b": 9.202, "c": 5.373, "beta": 109.2}, "sites": [["Zr", "4e", 0, 0.1175, 0.25], ["Si", "8f", 0.2011, 0.4208, 0.2432], ["O", "8f", 0.1228, 0.0643, 0.6418], ["O", "8f", 0.1447, 0.2553, 0.2124], ["O", "8f", 0.1442, 0.4998, 0.9595]], "relaxed_in": "r²SCAN", "starting_structure": "a calculated one from the Alexandria database"}, "values": {"host_band_gap_eV": 6.79, "stable_charges": [0, -1], "transition_levels": [{"charges": "0/-1", "above_valence_band_eV": 1.53, "below_conduction_band_eV": 5.26}], "formation_energy_with_fermi_level_at_valence_band_top_eV": {"+2": 2.63, "+1": 2.16, "0": 2.14, "-1": 3.67}, "formation_energy_with_fermi_level_in_mid_gap_eV": 0.28, "growth_for_these_energies": {"favours_the_defect": "most", "chemical_potentials_from_elements_at_0_K_eV": {"Al": -6.64, "Zr": -9.27}, "in_equilibrium_with": ["the phases into which the crystal would decompose, in its place", "O₂ gas at 1000 K and 1 bar", "solid SiO₂ from the Materials Project", "solid ZrSiO₄ from the Materials Project", "solid Al₂SiO₅ from the Materials Project"]}, "unpaired_electrons": {"0": 1, "-1": 0}, "capture_of_a_carrier": {"charge_before": 0, "captures": "electron", "zero_phonon_line_eV": 5.26, "relaxation_energy_eV": 1.49, "mean_phonon_energy_meV": 83, "huang_rhys_factor": 17.9, "classical_barrier_to_nonradiative_capture_eV": 2.38, "emission_peak_if_radiative_eV": 3.77, "emission_width_at_300_K_eV": 0.86}}, "ground_state": {"method": "r²SCAN", "program": "our DFT code", "energy_above_hull_meV_per_atom": 58, "magnetic_order": "none"}, "notes_on_the_results": {"notes": ["Aligned by the mean electrostatic potential, HSE06's valence-band top lies 0.82 eV below r²SCAN's, and its conduction-band bottom 0.38 eV above r²SCAN's, whose gap is 5.58 eV with the supercell's settings. Unless it is said below, a deep level stays put while those edges move, so its depth changes by that edge's shift.", "No positive state was found to be stable in the gap (though the crossing (+1/0) lies only 0.02 eV inside the valence band).", "At a charge of −1, it has 6 O at 1.83 to 2.18 Å, where Zr had 6 O at 1.97 to 2.25 Å. At a charge of 0, with one unpaired electron and 87% of the atoms' spin on two O, it has 6 O at 1.89 to 2.00 Å, where Zr had 6 O at 1.97 to 2.25 Å.", "At a charge of +1 it or the atoms near it can rearrange, but the best such structure that was found misses being stable by 0.02 eV where it comes nearest: it has 6 O at 1.79 to 2.14 Å, where Zr had 6 O at 1.97 to 2.25 Å, and lies 0.4 Å off the site, and one O atom has moved 1.1 Å off its site, and two O have formed a bond of 1.54 Å.", "These energies put the crystal 58 meV per atom above its competing phases of other formulas, so it is taken as level with them, which narrows the chemical potentials' range or fixes them.", "At a charge of 0 the defect can capture an electron from the conduction-band bottom, which frees 5.26 eV. The atoms then move, by 2.1 amu^½ Å in mass-weighted distance, and give 1.49 eV to phonons, so the emission peaks at 3.77 eV. Of that relaxation, 0.40 eV is the correction for the cell's size, mostly for the ions' polarisation beyond it. The motion and its forces are only those within the cell. By the forces that set off that motion, the phonons' mean energy is 83 meV, and so the Huang–Rhys factor is 18. That makes the band 0.83 eV wide at half its height in the cold, and 0.86 eV at 300 K. The two states' parabolas cross 2.4 eV up, which is the classical barrier to capture without light. Any error in HSE06's gap passes into these energies. Stiff modes rule the phonons' mean energy, so the Huang–Rhys factor is a lower bound. The electron is taken from its band's edge, though by this method it first traps itself in this crystal, by 0.96 eV, which would lower the zero-phonon line by as much. In our tests in GaN, this method's emission peaks were 0.15 to 0.9 eV too low.", "O₂ is taken as no richer than at 1000 K and 1 bar, and all else is at 0 K. With the Fermi level less than 3.12 eV below the conduction-band bottom its energy is below zero, so it would form until it had pushed the Fermi level back. No growth is in equilibrium with so unstable a crystal. Its own atoms' chemical potentials are on average 0.06 eV higher than those that are used, and one element's may be many times that, which would shift the formation energies, but not the levels.", "At a charge of +2, where it isn't stable, the last carriers may be the band's own, which only so small a cell holds near the defect. Only the nearest neighbours are listed, so longer bonds may be left out. HSE06 often makes so wide a gap too narrow, by a few tenths of an eV or, in the widest, by over 2 eV, so levels may lie further from one edge or both than is given, and one just inside the true gap may be missed. The edges' error also passes into the formation energies of charged states, and of those with a shallow or localised carrier."]}, "run_times": {"this_property": ["Our DFT code, r²SCAN single point (18 atoms, 45 k-points): 8 s on 4 vCPUs (Intel Xeon 6975P-C).", "Our DFT code, HSE06 single point with band energies (18 atoms, 24 k-points, bands at 3 k-points): 52 s on 16 vCPUs (Intel Xeon).", "Our DFT code, r²SCAN single point with band energies (18 atoms, 90 k-points, bands at 4 k-points): 53 s on 4 vCPUs (AMD EPYC 7R43).", "Our DFT code, r²SCAN DFPT Γ-point phonons, permittivity and Born charges with their ground state (18 atoms, 45 k-points, further k-points of its own for the field's response): 26 s on 16 vCPUs (AMD EPYC).", "pydefect, finite-size charge corrections, 18 runs: 2 to 4 s each on 4 vCPUs, summing to 52 s.", "Its runs, timed or not, include those on the perfect crystal, and any on an element, but not those behind its hull of competing phases."]}}